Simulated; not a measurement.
{"formula": "Hf2CoRhAs2", "space_group": "Pm", "property": "band gap", "method": {"name": "HSE06, without phonons or spin–orbit coupling, but for the values that name the coupling", "program": "dft", "known_error": "In our tests on eight compounds of Cr, Fe, Co or Ni without moments, HSE06's gap was always wider than the measured one, by 0.5 to 2.3 eV, about as much as it lay above plain r²SCAN's."}, "notes": ["In our tests on eight semiconductors of Ru or Ir, HSE06's gaps were 0.3 eV wider than measured on average, and r²SCAN's were the nearer in six.", "The change that spin–orbit coupling makes to the gap is from HSE06 made self-consistent with it.", "Coordinates of k are in the reciprocal axes of the conventional cell.", "The remaining notes are on the crystal's structure and ground state.", "r²SCAN puts the magnetic metals Cr, Fe and Co too low in energy beside many of their compounds, so one that has been made can seem unstable, most of all where that element is among its competing phases."], "values": {"band_gap_eV": 1.34, "gap_type": "indirect", "valence_top_at": "Γ", "conduction_bottom_at": "zone-boundary point k = (0.5, 0.5, −0.5)", "least_direct_gap_eV": 1.51, "least_direct_gap_at": "Γ", "band_gap_with_spin_orbit_eV": 1.34, "least_direct_gap_with_spin_orbit_eV": 1.5}, "structure": {"cell": {"a": 7.255, "b": 4.17, "c": 13.868, "beta": 99.71}, "sites": [["Hf", "1a", 0, 0, 0], ["Hf", "1a", 0.2408, 0, 0.7483], ["Hf", "1a", 0.4885, 0, 0.4874], ["Hf", "1a", 0.7522, 0, 0.2482], ["Hf", "1b", 0.2362, 0.5, 0.246], ["Hf", "1b", 0.4806, 0.5, 0.9935], ["Hf", "1b", 0.7388, 0.5, 0.7443], ["Hf", "1b", 0.9896, 0.5, 0.4877], ["Co", "1a", 0.0569, 0, 0.1851], ["Co", "1a", 0.3006, 0, 0.9333], ["Co", "1a", 0.8046, 0, 0.4294], ["Co", "1b", 0.3015, 0.5, 0.428], ["Rh", "1a", 0.5504, 0, 0.6793], ["Rh", "1b", 0.0521, 0.5, 0.6806], ["Rh", "1b", 0.5553, 0.5, 0.1835], ["Rh", "1b", 0.8038, 0.5, 0.9344], ["As", "1a", 0.1182, 0, 0.3686], ["As", "1a", 0.3583, 0, 0.1186], ["As", "1a", 0.6056, 0, 0.8722], ["As", "1a", 0.8625, 0, 0.6102], ["As", "1b", 0.1228, 0.5, 0.8729], ["As", "1b", 0.3608, 0.5, 0.6095], ["As", "1b", 0.6179, 0.5, 0.3729], ["As", "1b", 0.8776, 0.5, 0.1249]], "relaxed_in": "r²SCAN", "starting_structure": "a calculated one from the Open Quantum Materials Database"}, "ground_state": {"method": "r²SCAN", "program": "dft", "energy_above_hull_meV_per_atom": 16, "band_gap_eV": 1.08, "band_gap_with_spin_orbit_eV": 1.07, "magnetic_order": "none"}, "run_times": {"this_property": ["HSE06 single point with band energies (24 atoms, 40 k-points, bands at 6 k-points): 2.6 min on 32 vCPUs (Intel Xeon).", "HSE06 single point with band energies (24 atoms, 8 k-points, bands at 1 k-point): 54 s on 16 vCPUs (Intel Xeon).", "HSE06+SOC single point with band energies (24 atoms, 8 k-points, bands at 1 k-point): 3.1 min on 32 vCPUs (AMD EPYC).", "Together these used 3.3 vCPU-hours."]}}